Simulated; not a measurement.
{"formula": "FeSb(P2O7)2", "space_group": "Pna2_1", "property": "magnetic ground state among collinear orders", "method": {"name": "r²SCAN+U (U = 2.5 eV on Fe)", "program": "dft", "known_error": "On oxides and halides with a U in our tests, it told rightly whether a magnet has a net moment or is an antiferromagnet in 158 of 184, missed measured ordered moments by 0.3 μB on average, and gave an order to 10 of 11 that really have none. Its competing phases and elements may have used any of our builds. Put on one zero, their energies agreed within 0.13 meV per atom in nine of ten, but about one magnetic run in fifty ended in another state."}, "notes": ["The moments are spins alone, and a site's is that within a sphere whose radius is about 0.4 of its atom's shortest bond.", "A label such as O4 counts that element's sites, in the structure's order.", "The values with spin–orbit coupling rest on a further run, with no atom moved and the spins started along c. All the others leave it out.", "In our tests on oxides, the gap in r²SCAN with a U missed measured ones by 0.5 eV on average, and was about as often too wide as too narrow."], "caution": "Some of these results are doubtful; see the notes after them.", "values": {"magnetic_order": "antiferromagnetic", "kind_of_order_is_decided_in_this_method": true, "net_moment_μB_per_formula_unit": 0.0, "site_moments_μB": {"Fe": [4.1, -4.1], "O4": [0.05, -0.05], "O6": [0.06, -0.06], "O8": [0.06, -0.06], "O9": [0.07, -0.07], "O12": [0.06, -0.06], "O13": [0.05, -0.05]}, "with_spin_orbit": {"sizes_of_spin_moments_μB": {"Fe": 4.1}}, "without_it_on_the_same_k_points": {"sizes_of_spin_moments_μB": {"Fe": 4.1}}, "list_of_orders": [{"order": "the ground state's order (spins opposed in all of the Fe–Fe pairs at 5.58 Å and all at 5.64 Å)", "energy_meV_per_magnetic_atom": -1.3}, {"order": "spins opposed in half of the Fe–Fe pairs at 5.58 Å and all at 5.64 Å", "energy_meV_per_magnetic_atom": -1.1}, {"order": "spins opposed in all of the Fe–Fe pairs at 5.58 Å and half at 5.64 Å", "energy_meV_per_magnetic_atom": -1.0}, {"order": "spins opposed in none of the Fe–Fe pairs at 5.58 Å and all at 5.64 Å", "energy_meV_per_magnetic_atom": -0.8}, {"order": "parallel spins", "energy_meV_per_magnetic_atom": 0}]}, "structure": {"cell": {"a": 7.88, "b": 15.943, "c": 7.901}, "sites": [["Fe", "4a", 0.0109, 0.1263, -0.0012], ["Sb", "4a", 0.0211, 0.3771, 0.4961], ["P", "4a", 0.0929, 0.8148, 0.1103], ["P", "4a", 0.1003, 0.5682, 0.3751], ["P", "4a", 0.1069, 0.3253, 0.1081], ["P", "4a", 0.1223, 0.0728, 0.3975], ["O", "4a", 0.0125, 0.3163, 0.2815], ["O", "4a", 0.0245, 0.4265, 0.7239], ["O", "4a", 0.01, 0.4056, 0.0318], ["O", "4a", 0.024, 0.9983, 0.4555], ["O", "4a", 0.0612, 0.1545, 0.5008], ["O", "4a", 0.068, 0.249, 0.0048], ["O", "4a", 0.069, 0.7195, 0.1199], ["O", "4a", 0.103, 0.8549, 0.2793], ["O", "4a", 0.1201, 0.0965, 0.2139], ["O", "4a", 0.1389, 0.4746, 0.4049], ["O", "4a", 0.1917, 0.5644, 0.9593], ["O", "4a", 0.2107, 0.8511, 0.6235], ["O", "4a", 0.2388, 0.1163, 0.8621], ["O", "4a", 0.2481, 0.3302, 0.5058]], "relaxed_in": "r²SCAN+U (U = 2.5 eV on Fe)", "starting_structure": "a calculated one from the Materials Project"}, "ground_state": {"method": "r²SCAN+U", "program": "dft", "energy_above_hull_meV_per_atom": 6}, "notes_on_the_results": {"notes": ["By their coarse meshes of k-points, the list's energies can be several meV off.", "Spins are opposed in all of the Fe–Fe pairs at 5.58 Å and in all at 5.64 Å. The spins form alternating (010) layers, 4.0 Å apart.", "This is the lowest state found from ten collinear starts. The list's distances and energies, per Fe, are from rougher runs with fewer k-points, on the structure relaxed from parallel spins. With the full k-points, and relaxed only where that promised a gain, this state lies 1.3 meV per Fe below parallel spins. Relaxing this order promised next to no gain, so its structure is the one to which the parallel start relaxed. The list leaves out further states, from −0.7 up."]}}